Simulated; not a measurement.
{"formula": "TbInSnCl6", "space_group": "P312", "property": "refractive index and optical absorption", "method": {"name": "r²SCAN+rVV10 by independent particles, moved to HSE06's gap, without excitons, local fields, phonons or spin–orbit coupling", "program": "our DFT code", "known_error": "We have no test with 4f electrons held in the core, and in our tests on 54 other crystals with direct gaps over 1.2 eV, it missed the refractive index measured below the gap by 3% on average."}, "notes": ["The 4f electrons of Tb are held in the core, so every transition from or to them is missing, and the real crystal can absorb light below these onsets.", "The onsets rest on HSE06's gap, which is too narrow in such halides, and leave out excitons, which lower a real edge and so take back part of that error. In our tests on five, that gap lay from 1.5 eV under the measured edge of absorption to 0.3 above it.", "The remaining notes are on the crystal's structure and ground state.", "Tb is calculated as trivalent, with its 4f electrons held in the core, so their moment and levels are left out. Its PAW file is pslibrary's, regenerated with an added f projector that was set by agreement with VASP.", "The gap in r²SCAN+rVV10 is usually too narrow, but the 4f levels that are left out, above all Pr's and Tb's, can really lie inside a wide gap, and make the real one narrower still.", "With spin–orbit coupling a gap in r²SCAN+rVV10 is usually too narrow, so it needn't be nearer the real one than the gap without.", "The ground state's values with spin–orbit coupling are our DFT code's without it, plus the changes that VASP finds in r²SCAN, since our DFT code can't add it with our PAW files that hold 4f electrons in the core."], "caution": "Some of these results are doubtful; see the notes after them.", "values": {"refractive_index_at_long_wavelengths": 1.95, "electronic_permittivity": 3.8, "refractive_index_at_589_nm": 2.02, "refractive_index_at_589_nm_by_polarisation": {"across c": 2.04, "along c": 1.99}, "birefringence_at_long_wavelengths": 0.052, "birefringence_at_589_nm": 0.058, "abbe_number": 17, "onset_of_direct_absorption_at_1_per_μm_eV": 4.1, "onset_above_band_gap_eV": 0.07, "onset_of_direct_absorption_at_10_per_μm_eV": 4.5, "direct_absorption_at_589_nm_per_μm": 0, "efficiency_of_an_ideal_solar_cell_0.5_μm_thick_by_direct_absorption_percent": 0.0}, "structure": {"cell": {"a": 7.208, "c": 6.356}, "sites": [["Tb", "1a", 0, 0, 0], ["In", "1d", "1/3", "2/3", 0.5], ["Sn", "1e", "2/3", "1/3", 0], ["Cl", "6l", 0.3149, 0.0264, 0.2383]], "relaxed_in": "r²SCAN+rVV10", "starting_structure": "a calculated one from the Alexandria database"}, "ground_state": {"method": "r²SCAN+rVV10", "program": "our DFT code", "energy_above_hull_meV_per_atom": 72, "magnetic_order_without_4f_moments": "none"}, "notes_on_the_results": {"notes": ["Every transition is moved up by 0.55 eV, which makes the least direct gap 4.08 eV, as in HSE06. The band gap in HSE06 is 4.03 eV, and without phonons nothing is absorbed between the two.", "The transition across r²SCAN+rVV10's least direct gap, at Γ, is allowed: its Kane energy 2|p|²/m is 1.26 eV, as a mean over polarisations (0.00 across c and 3.8 along c).", "Some polarisation reaches 1 per μm at 4.08 eV, and at 4.33 eV all of them do, a spread of 0.24 eV. By axis, it is first reached at 4.33 eV across c and 4.08 eV along c.", "Up to 11 eV, the mean ε₂, smoothed by 0.1 eV, has peaks of 8.6 at 5.0 eV, 6.1 at 6.8 eV and 3.0 at 9.7 eV.", "Spin–orbit coupling, which is left out, narrows the least direct gap by an estimated 0.06 eV, and may move the onsets by as much.", "The remaining notes are on the crystal's structure and ground state.", "The ground state's band edges weren't searched for again with spin–orbit coupling, so its gap with that may be too wide."]}, "run_times": {"this_property": ["Our DFT code, HSE06 single point with band energies (9 atoms, 3×3×3 k-mesh, bands at 5 k-points): 62 s on 16 vCPUs (Intel Xeon).", "Our DFT code, r²SCAN+rVV10 single point with independent-particle optics (9 atoms, 80 k-points, 95 bands, k·p interpolation between the k-points): 40 s on 4 vCPUs (Intel Xeon).", "Our DFT code, r²SCAN+rVV10 single point with independent-particle optics (9 atoms, 80 k-points, 1 k-point for the optics, 30 empty bands): 27 s on 4 vCPUs (Intel Xeon).", "Together these used 21 vCPU-minutes."]}}